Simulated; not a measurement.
{"formula": "Tl3TaS4", "space_group": "I-43m", "property": "the band gap in LAK, TASK, mTASK or HLE17, semilocal stand-ins for a hybrid", "method": {"name": "a meta-GGA made for gaps, starting from the crystal as relaxed in r²SCAN+rVV10", "program": "VASP 6.6.1", "settings": {"functional": "mTASK"}, "run_in": "mTASK", "in_general": "Each meta-GGA is self-consistent on the ground state's structure and magnetic order, without spin–orbit coupling. Against measured gaps, our mean signed errors for s–p semiconductors and for insulators over 4.5 eV were: TASK +0.1 and −0.5 eV, mTASK +0.4 and +0.5, LAK −0.2 and −2.4, HLE17 −0.3 and −1.7, and r²SCAN −0.6 and −2.5. All were low for oxides with empty d shells, and TASK averaged −0.7 in oxides and fluorides. VASP gives the levels, and our own scripts find the band edges. Any check in GPAW calls Libxc through a wrapper of our own for LAK and HLE17, and makes some of its PAW files afresh.", "caveats": ["With Tl, Pb or Bi, mTASK's gaps lay 1.0 eV over the measured ones on average in our six tests, partly for want of spin–orbit coupling."]}, "notes": ["With Tl, Pb or Bi, mTASK's gaps lay 1.0 eV over the measured ones on average in our six tests, partly for want of spin–orbit coupling."], "values": {"band_gap_in_mTASK_in_eV": 3.74, "excess_of_the_least_direct_gap_over_the_band_gap_in_mTASK_in_eV": 0}, "structure": {"cell": {"a": 7.652}, "sites": [["Tl", "6b", 0, 0.5, 0.5], ["Ta", "2a", 0, 0, 0], ["S", "8c", 0.1718, 0.1718, 0.1718]], "relaxed_in": "r²SCAN+rVV10", "starting_structure": "a measured one from the Crystallography Open Database"}, "notes_on_the_results": {"notes": ["Band gap in mTASK, by VASP, on the structure that r²SCAN+rVV10 gave: 3.74 eV, direct, at N.", "Band gap in r²SCAN+rVV10 itself, by our DFT code in the ground state: 2.81 eV, indirect, from N to H."]}, "run_times": {"this_calculation": ["VASP, mTASK ground state and band-edge search (8 atoms, 4×4×4 k-mesh): 2.5 min on 16 vCPUs (AMD EPYC)."]}}